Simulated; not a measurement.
{"formula": "Ba3CaPt8", "space_group": "R3m", "property": "optical response and colour of a metal", "method": {"name": "r²SCAN", "program": "dft", "known_error": "In our tests on 21 metals, its reflectance near 633 nm missed the measured one by 4 percentage points in the median, but by 19 to 28 in copper, TiN and AuAl₂, and in an earlier test by 38 in VN."}, "notes": ["The spectrum is that of independent particles, without local fields or spin–orbit coupling. The free electrons' damping isn't calculated, but taken as 0.1 eV. The transitions between bands are smeared by 0.1 eV, and their lifetimes, which would smooth peaks and dips, are left out.", "A reflectance is a flat surface's at normal incidence, and the colour is that of its mirror reflection in daylight. They and ε are means over polarisations. The film is free-standing and has that mean ε, and the sunlight is AM1.5G. The sphere is far smaller than the wavelength, and a value for a range is a mean over photon energy. The dip is the lowest clear local minimum from 390 to 750 nm, and its place is only rough.", "The lowest plasmon is taken as the first energy at which ε₁ rises through zero with an ε₂ under 2, or under 5 if that zero is sharp. The strongest peak of energy loss can lie far higher. Over 8 eV ε₁ often grazes zero, so the plasmon can be many eV wide, and another zero could have counted. Its energy hasn't been tested against measurement."], "values": {"unscreened_plasma_energy_of_free_electrons_eV": 3.64, "least_unscreened_plasma_energy_over_polarisations_eV": 3.56, "polarisation_of_plasmon_and_onset": "none, as they are those of the mean ε", "lowest_plasmon_eV": 11.55, "interband_onset_eV": null, "reflectance_percent": {"450 nm": 45, "550 nm": 62, "633 nm": 59, "650 nm": 58}, "permittivity_at_633_nm": {"ε1": 1.1, "ε2": 29}, "dip_in_reflectance": {"wavelength_nm": 420, "reflectance_percent": 38}, "interband_ε2": {"0.5 eV": 45, "0.75 eV": 22, "1 eV": 19, "1.25 eV": 19, "1.5 eV": 24, "2 eV": 29, "3 eV": 9.6, "5 eV": 7.5}, "colour_CIELAB": {"L*": 82, "a*": -7, "b*": 14, "C*": 16}, "sunlight_absorbed_by_an_opaque_piece_percent": 45, "daylight_through_a_10_nm_film_percent": 21, "width_of_hyperbolic_range_eV": 0.0, "absorption_of_a_small_sphere_in_water_um2_per_um3": {"400 to 700 nm": 19, "700 to 1350 nm": 5.0}, "mean_interband_ε2_from_800_to_2500_nm": 23}, "structure": {"cell": {"a": 5.589, "c": 27.451}, "sites": [["Ba", "3a", 0, 0, 0], ["Ba", "3a", 0, 0, 0.1254], ["Ba", "3a", 0, 0, 0.5007], ["Ca", "3a", 0, 0, 0.6254], ["Pt", "3a", 0, 0, 0.3121], ["Pt", "3a", 0, 0, 0.8129], ["Pt", "9b", 0.1657, 0.8343, 0.8985], ["Pt", "9b", 0.1684, 0.8316, 0.3935]], "relaxed_in": "r²SCAN", "starting_structure": "a calculated one from the Alexandria database"}, "ground_state": {"method": "r²SCAN", "program": "dft", "energy_above_hull_meV_per_atom": 22, "magnetic_order": "none"}, "notes_on_the_results": {"notes": ["The free electrons' plasma energy is 3.64 eV (3.6 across c and 3.8 along c). The mean ε₁ first rises through zero at 0.95 eV, but with an ε₂ of 21 that is too damped to count as a plasmon. The lowest zero that is sharp, or has little loss, is the plasmon at 11.55 eV.", "Up to 8 eV, the mean ε₂ of the transitions between bands has local peaks of 29 at 1.9 eV, 11 at 3.5 eV and 7.0 at 6.8 eV. It is already over 1 at 0.3 eV, the lowest energy that is looked at, so no onset is given. A clear window, in which it stays under 1 just above the plasmon, is looked for only where the plasmon lies under 5 eV.", "Between 0.5 and 5 eV, a small sphere of it in water absorbs with its most prominent peak at 2.78 eV, where its cross-section for each volume is 32 μm² per μm³ and ε is −1.9 + 8.9i for the polarisation that absorbs most. By 5 eV that cross-section has risen further, to 65. The sphere's plasmon needs ε₁ near −3.5 and a small ε₂.", "From 0.91 eV to 1.02 eV, ε₁ is negative for one polarisation and positive for another, and that is the widest of several such stretches. But to count as hyperbolic it has to be larger in size than ε₂ in both, and no such range is 0.05 eV wide. Within that stretch it comes nearest at 0.97 eV, where ε is 2.2 + 22i across c and −2.3 + 19i along c."]}, "run_times": {"this_property": ["r²SCAN single point with independent-particle optics (12 atoms, 256 k-points, 224 bands, k·p interpolation between the k-points): 4.9 min on 4 vCPUs (Intel Xeon)."]}}